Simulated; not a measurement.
{"formula": "Y2ScRhPd2Sn3", "space_group": "Amm2", "property": "Mössbauer parameters", "of": {"nucleus": "119Sn"}, "method": {"name": "r²SCAN", "program": "dft", "known_error": "In our tests its isomer shifts missed 27 measured ones by 0.12 mm/s on average, and its splittings were typically a quarter off, and too large for tin(II)."}, "notes": ["The parameters are for atoms at rest. Velocities are for the γ ray of 23.87 keV. The splitting has the sign of eQVzz, for the excited level's tabulated quadrupole moment Q of −132 mb (Stone, IAEA, INDC(NDS)-0833, 2021). A site's number counts its element's sites in the structure's order.", "The isomer shift is against CaSnO₃ or SnO₂, from the density at the nucleus by a straight line that is fitted to the measured shifts of 27 sites. How well it ranks similar crystals hasn't been tested.", "Spin–orbit coupling is left out, which can move the gradients at and beside Sn. In our tests it moved some heavy elements' by next to nothing, and Bi's in Bi₂Se₃ by over half."], "structure": {"cell": {"a": 3.727, "b": 13.151, "c": 7.597}, "sites": [["Y", "4d", 0, 0.1996, 0], ["Sc", "2a", 0, 0, 0.4054], ["Rh", "2a", 0, 0, 0.7955], ["Pd", "4e", 0.5, 0.1623, 0.3027], ["Sn", "2b", 0.5, 0, 0.0671], ["Sn", "4e", 0.5, 0.1294, 0.6653]], "relaxed_in": "r²SCAN", "starting_structure": "a calculated one from the Open Quantum Materials Database"}, "values": {"sites": {"Sn1": {"isomer_shift_mm_per_s": 1.66, "quadrupole_splitting_mm_per_s": 0.8, "Vzz_1e21_V_per_m2": -9.29, "asymmetry": 0.5, "Vzz_axis": "along b"}, "Sn2": {"isomer_shift_mm_per_s": 1.66, "quadrupole_splitting_mm_per_s": 0.4, "Vzz_1e21_V_per_m2": -4.4, "asymmetry": 0.73, "Vzz_axis": "along c"}}, "mean_isomer_shift_mm_per_s": 1.66}, "ground_state": {"method": "r²SCAN", "program": "dft", "energy_above_hull_meV_per_atom": 12, "magnetic_order": "none"}, "notes_on_the_results": {"notes": ["By Löwdin's projections, Sn1's valence shell holds 1.35 s and 3.04 p electrons, of which the p orbital along the axis of Vzz holds 1.10 electrons, and the two across it 0.97 each on average; Sn2's valence shell holds 1.34 s and 3.02 p electrons, of which the p orbital along the axis of Vzz holds 1.07 electrons, and the two across it 0.98 each on average. These counts move charge from anions to cations, so they compare only between sites with like neighbours, and to about 0.03 electron. In our tests an imbalance of under 0.2 electron followed the gradient poorly. In a few test crystals an s electron was worth about +3.6 mm/s of shift, and a p electron −0.4."]}, "run_times": {"this_property": ["r²SCAN single point with electric field gradients, 2 runs (9 atoms): 21 s (1,092 k-points) and 39 s (2,176 k-points) on 16 vCPUs (AMD EPYC).", "r²SCAN single point (9 atoms, 480 k-points): 40 s on 4 vCPUs (AMD EPYC).", "Together these used 19 vCPU-minutes."]}}